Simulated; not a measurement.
{"formula": "BaMnO3", "space_group": "P6_3/mmc", "property": "the optical frequencies, with the atoms that move in each", "method": {"name": "lattice dynamics at Γ, starting from the crystal as relaxed in HSE06", "program": "our DFT code", "as_run": ["Our DFT code calculated the vibrations at Γ by perturbation theory in HSE06, for the relaxed crystal, in its magnetic order and averaged over that order's domains. The force constants come from a coarser k-mesh than usual, on which soft polar vibrations come out too soft."], "in_general": "The harmonic frequencies at the zone centre of the primitive cell are calculated in the ground state's own method and magnetic order, for a metal or an insulator. They leave out the longitudinal shift, anharmonicity and the rest of the zone, so they can't show that a crystal is stable. Against 15 or more crystals' measurements, r²SCAN's and HSE06's highest frequency was typically 2 or 3% off, more if soft. Our DFT code gives the force constants, or VASP the forces on displaced atoms, from which our own scripts take them. The scripts impose the crystal's symmetry and the acoustic sum rule, and find the modes."}, "notes": ["Our DFT code calculated the vibrations at Γ by perturbation theory in HSE06, for the relaxed crystal, in its magnetic order and averaged over that order's domains. The force constants come from a coarser k-mesh than usual, on which soft polar vibrations come out too soft."], "caution": "Some of these results are doubtful; see the notes after them.", "values": {"lowest_optical_vibration_at_Γ_in_cm⁻¹": null, "highest_vibration_at_Γ_without_the_longitudinal_shift_in_cm⁻¹": null}, "structure": {"cell": {"a": 5.711, "c": 4.824}, "sites": [["Ba", "2c", "1/3", "2/3", 0.25], ["Mn", "2a", 0, 0, 0], ["O", "6h", 0.853, 0.706, 0.25]], "relaxed_in": "HSE06", "starting_structure": "a calculated one from the Materials Project"}, "notes_on_the_results": {"notes": ["This tool's values are printed only as calculated, and are too unsure to count as results. It has a soft vibration that may be polar, which may need a finer k-mesh than is used for a cell of this size.", "Optical vibrations at Γ in cm⁻¹, each with the element that has the largest share of its kinetic energy: 23i (43% Ba), 66 (100% Ba), 111 (×2, 100% Ba), 126 (100% O), 128 (×2, 43% Ba), 255 (×2, 99% Mn), 267 (100% O), 346 (×2, 100% O), 373 (51% O), 400 (×2, 99% O), 410 (×2, 90% O), 426 (×2, 100% O), 470 (63% Mn), 551 (×2, 100% O), 578 (100% O), 623 (×2, 60% O), 663 (63% O), 688 (100% O). In a polar crystal these are the transverse frequencies.", "The lowest frequency is too near zero to tell whether the crystal would distort, since for such a vibration a real one under 58 cm⁻¹ can't be told from an imaginary one.", "With an imaginary vibration, no element's frequency in step with its copies is given, nor the root mean square of all."]}, "run_times": {"this_calculation": ["Our DFT code, HSE06 DFPT Γ-point phonons with their ground state (20 atoms, 18 k-points, spin-polarised): 30 min on 32 vCPUs (AMD EPYC)."]}}